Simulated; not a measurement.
{"formula": "Ba2Zn4In3Sn", "space_group": "P-4m2", "property": "plasma frequency and Fermi velocity", "method": {"name": "r²SCAN", "program": "The DFT code and BoltzTraP2 26.3.1", "known_error": "In our tests on 28 metals, its plasma frequencies missed the measured ones by 13% in the median and were mostly too high, most of all in the magnets Fe and FeSn, at 1.7 and 2.6 times the measured."}, "notes": ["BoltzTraP2 interpolated the bands from 1350 irreducible k-points. The sums over the Fermi surface are at 300 K, without spin–orbit coupling. The plasma frequency is Drude's, unscreened. All electrons are taken to have one mean free path λ, which isn't calculated. Correlations that make electrons heavier are left out."], "structure": {"cell": {"a": 4.716, "c": 11.483}, "sites": [["Ba", "2g", 0, 0.5, 0.2451], ["Zn", "1a", 0, 0, 0], ["Zn", "1b", 0.5, 0.5, 0], ["Zn", "2g", 0, 0.5, 0.6377], ["In", "1c", 0.5, 0.5, 0.5], ["In", "2g", 0, 0.5, 0.8752], ["Sn", "1d", 0, 0, 0.5]], "relaxed_in": "r²SCAN", "starting_structure": "a calculated one from the Alexandria database"}, "values": {"plasma_frequency_eV": 4.76, "rms_fermi_velocity_1e5_m_per_s": 7.45, "resistivity_times_mean_free_path_1e-16_ohm_m2": 16.8, "lowest_plasma_frequency_eV": 3.4, "highest_plasma_frequency_eV": 5.31, "resistivity_times_mean_free_path_along_best_axis_1e-16_ohm_m2": 13.4, "resistivity_times_mean_free_path_along_worst_axis_1e-16_ohm_m2": 33.9}, "ground_state": {"method": "r²SCAN", "program": "dft", "energy_above_hull_meV_per_atom": 58, "magnetic_order": "none"}, "notes_on_the_results": {"notes": ["The plasma frequency is 5.31 eV in the ab plane and 3.40 along c, with a root mean square of 4.76. On their own k-mesh, these sums have 0.40 states per eV and atom at the Fermi level.", "The resistivity times λ is 13.4 × 10⁻¹⁶ Ω m² in the ab plane and 33.9 along c, with a harmonic mean of 16.8."]}, "run_times": {"this_property": ["r²SCAN single point with band energies (10 atoms, 196 k-points, bands at 40 k-points): 27 s on 4 vCPUs (AMD EPYC).", "r²SCAN single point with band energies, 8 runs (10 atoms, 196 k-points): from 11 s (bands at 92 k-points) to 54 s (bands at 1,350 k-points) on 16 vCPUs, summing to 4.6 min.", "BoltzTraP2, band interpolation and Boltzmann transport, 5 runs (10 atoms, 5 bands): from 3 s (40 irreducible k-points) to 19 s (1,350 irreducible k-points) on 4 vCPUs (AMD EPYC), summing to 38 s.", "Together these used 78 vCPU-minutes."]}}